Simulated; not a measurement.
{"material": "amorphous Si₅₈Al₁₇Ge₁₃Y₁₂ oxide", "family": "silicate glasses and oxynitrides", "design": {"base": "Si", "second": "Y", "second_percent": 12, "third": "Al", "third_percent": 17, "fourth": "Ge", "fourth_percent": 13, "nitrogen": 0}, "nominal_atomic_percent": {"Al": 5.95, "Ge": 4.55, "O": 64.97, "Si": 20.32, "Y": 4.2}, "method": "One cell of this glass, which learned potentials quenched from the melt and DFT then relaxed. One cell's values scatter about the glass's. Springs kept the hot anions from pairing. So fast a quench leaves more disorder than a real glass has, and the composition may really crystallise or unmix. VASP then calculated the cells in r²SCAN+rVV10 at one k-point, without spin. A cell counts as relaxed if no force is over 0.15 eV/Å. A learned potential proposes how the ions follow a strain or a field, and directions in which it slides are pinned. That can leave one cell's modulus a fifth too high. The moduli are Voigt's averages, an upper bound. Neighbours are counted within 1.32 times the cation's usual distance to its three nearest anions, and their means are over the cations. The mean bond length averages each kind of bond's median. The formation energy is from the elements' crystals and molecules, whose runs had their own cutoff and k-meshes, with no correction. The electrons' responses are plain r²SCAN's. The spectrum is of independent electrons on a finer mesh, with the empty bands raised by HSE06's shift. Tauc's line is fitted where α is 30,000 to 200,000 per cm, and no gap is given where it ends well below the cells' lowest transitions. The index is at 633 nm, from ε∞ in a finite field, with that spectrum's dispersion.", "check_against_measurements": {"summary": "Against measurements on dense films and bulk glasses of oxides and oxynitrides, this method's mean error, and its root-mean-square error in a change, were: density 1% low and 5% (45 cases); Young's modulus 18% low and 21% (29 cases); index 1% high and 3% (34 cases); dielectric constant κ 3% low and 37% (76 cases); Tauc gap 13% low and 23% (31 cases, and 1 with no value). Over amorphous materials of all sorts, they were 1% high and 2% for 50 bond lengths, and 1% high and 13% for 53 coordination numbers. No formation energy or thermal conductivity was compared.", "properties": {"density": {"bar": "met", "least_change_taken_as_resolved": "12%"}, "Young's modulus": {"bar": "missed, with an error in a change of 21% (23% among films), against a bar of 11% and 64% for predicting no change", "least_change_taken_as_resolved": "26%"}, "refractive index": {"bar": "missed, with an error in a change of 4.1% among films, against a bar of 3.5% and 19% for predicting no change", "least_change_taken_as_resolved": "7%"}, "dielectric constant κ": {"bar": "missed, with an error in a change of 37% (45% among films), against a bar of 15% and 90% for predicting no change", "least_change_taken_as_resolved": "45%"}, "Tauc gap": {"bar": "missed, with an error in a change of 23%, against a bar of 9% and 39% for predicting no change", "least_change_taken_as_resolved": "26%"}, "mean bond length": {"bar": "missed, with an error in a change of 2.7% among films, against a bar of 2% and 22% for predicting no change", "least_change_taken_as_resolved": "4%"}, "mean coordination number": {"bar": "missed, with an error in a change of 13% (15% among films), against a bar of 10% and 69% for predicting no change", "least_change_taken_as_resolved": "17%"}}}, "atoms_in_the_cell": {"Al": 5, "Ge": 4, "O": 63, "Si": 20, "Y": 5}, "density_g_per_cm3": 3.033, "youngs_modulus_gpa": 70.618, "mean_coordination": 4.382, "mean_bond_length_angstrom": 1.801, "formation_energy_ev_per_atom": -2.955, "bulk_modulus_gpa": 52.039, "shear_modulus_gpa": 27.719, "failures": [], "structure_from_the_learned_potential": {"cubic_cell_side_angstrom": 11.044, "positions_angstrom": {"Al": [[6.719, 8.201, 0.561], [9.17, 9.659, 4.57], [0.932, 0.671, 7.308], [3.774, 10.001, 7.387], [4.774, 7.064, 8.428]], "Ge": [[9.239, 6.487, 7.221], [8.378, 5.159, 2.963], [4.11, 1.694, 7.624], [4.515, 6.195, 0.31]], "O": [[1.225, 7.524, 6.604], [6.559, 7.115, 8.64], [11.02, 2.229, 3.421], [7.871, 6.779, 6.175], [8.968, 5.381, 8.513], [4.48, 0.545, 4.188], [6.843, 9.288, 9.928], [7.548, 9.647, 7.471], [4.271, 6.093, 7.114], [0.514, 1.596, 5.836], [10.588, 7.294, 2.281], [6.958, 2.052, 5.633], [10.665, 9.419, 0.726], [0.454, 1.738, 8.543], [5.59, 7.056, 4.958], [7.125, 0.838, 9.147], [6.341, 2.297, 0.156], [2.802, 9.153, 0.49], [1.943, 0.379, 4.006], [6.086, 1.092, 2.377], [9.493, 9.667, 2.923], [4.022, 4.564, 0.737], [5.103, 8.749, 7.676], [3.589, 2.285, 2.17], [10.002, 7.917, 7.868], [6.182, 6.547, 0.446], [3.873, 6.637, 9.827], [3.746, 5.081, 4.848], [10.586, 1.098, 0.009], [2.699, 0.676, 7.541], [5.093, 0.329, 7.227], [3.359, 9.774, 5.689], [10.053, 4.988, 3.55], [3.115, 9.413, 8.881], [7.446, 8.978, 4.708], [8.356, 8.195, 1.038], [0.993, 10.34, 9.895], [4.853, 2.408, 9.086], [9.815, 3.27, 9.873], [2.243, 3.078, 4.464], [5.351, 8.994, 1.322], [8.513, 2.069, 1.921], [3.76, 3.097, 6.668], [8.653, 4.733, 1.353], [3.247, 0.493, 10.515], [1.709, 4.844, 6.436], [7.829, 3.849, 4.082], [0.491, 10.077, 7.175], [1.178, 6.24, 4.246], [9.318, 10.374, 9.678], [9.237, 3.049, 7.206], [7.307, 3.459, 8.985], [5.259, 3.102, 3.863], [3.364, 9.379, 3.069], [1.02, 4.992, 2.0], [7.618, 0.031, 0.53], [10.26, 8.615, 5.375], [1.2, 2.985, 10.87], [6.074, 4.604, 5.851], [7.681, 6.655, 3.475], [10.38, 5.708, 6.135], [8.844, 0.19, 5.245], [3.656, 6.994, 1.751]], "Si": [[0.073, 2.252, 9.964], [6.641, 8.684, 8.327], [7.233, 1.418, 1.286], [2.826, 3.976, 5.708], [6.489, 3.381, 4.898], [10.637, 10.529, 10.636], [9.715, 8.616, 1.762], [0.866, 6.135, 5.871], [4.798, 1.727, 3.089], [6.462, 2.258, 9.582], [7.195, 7.386, 4.844], [8.87, 3.766, 8.575], [11.034, 8.632, 6.781], [3.814, 8.689, 1.663], [0.165, 5.989, 2.967], [1.181, 1.755, 4.362], [3.249, 10.464, 4.261], [2.579, 10.098, 10.218], [7.779, 10.671, 10.022], [4.978, 5.79, 5.745]], "Y": [[6.775, 10.866, 5.853], [9.34, 2.275, 5.237], [3.361, 2.485, 11.033], [3.043, 4.712, 2.664], [10.271, 3.229, 1.513]]}}, "structure_relaxed_by_dft": {"cubic_cell_side_angstrom": 11.013, "positions_angstrom": {"Al": [[6.714, 8.159, 0.539], [9.138, 9.644, 4.545], [0.931, 0.675, 7.285], [3.758, 9.969, 7.358], [4.741, 7.072, 8.404]], "Ge": [[9.196, 6.475, 7.203], [8.338, 5.15, 2.927], [4.102, 1.686, 7.606], [4.518, 6.155, 0.316]], "O": [[1.215, 7.5, 6.591], [6.53, 7.092, 8.621], [10.982, 2.223, 3.403], [7.827, 6.77, 6.158], [8.949, 5.384, 8.512], [4.456, 0.543, 4.206], [6.831, 9.258, 9.902], [7.558, 9.622, 7.455], [4.226, 6.102, 7.096], [0.514, 1.6, 5.821], [10.56, 7.279, 2.289], [6.917, 2.058, 5.622], [10.661, 9.386, 0.715], [0.465, 1.745, 8.519], [5.556, 7.051, 4.926], [7.108, 0.845, 9.123], [6.32, 2.285, 0.179], [2.788, 9.116, 0.494], [1.922, 0.362, 3.977], [6.073, 1.068, 2.397], [9.456, 9.651, 2.897], [4.027, 4.521, 0.744], [5.107, 8.738, 7.631], [3.569, 2.239, 2.161], [9.963, 7.907, 7.85], [6.19, 6.495, 0.471], [3.865, 6.634, 9.817], [3.717, 5.074, 4.834], [10.563, 1.095, 0.013], [2.694, 0.66, 7.512], [5.084, 0.317, 7.22], [3.325, 9.724, 5.675], [10.014, 4.963, 3.525], [3.113, 9.339, 8.845], [7.417, 8.972, 4.688], [8.351, 8.165, 1.005], [1.012, 10.321, 9.856], [4.846, 2.414, 9.067], [9.787, 3.259, 9.854], [2.241, 3.057, 4.445], [5.346, 8.953, 1.291], [8.491, 2.073, 1.948], [3.754, 3.093, 6.652], [8.632, 4.728, 1.315], [3.291, 0.466, 10.454], [1.687, 4.812, 6.433], [7.784, 3.86, 4.066], [0.484, 10.056, 7.156], [1.18, 6.203, 4.238], [9.307, 10.348, 9.641], [9.206, 3.054, 7.189], [7.284, 3.466, 8.979], [5.219, 3.106, 3.847], [3.375, 9.343, 3.059], [1.018, 4.973, 1.984], [7.614, 0.033, 0.533], [10.223, 8.595, 5.35], [1.21, 2.976, 10.855], [6.034, 4.608, 5.846], [7.66, 6.656, 3.452], [10.33, 5.694, 6.105], [8.819, 0.206, 5.218], [3.653, 6.957, 1.758]], "Si": [[0.083, 2.254, 9.939], [6.636, 8.661, 8.299], [7.218, 1.41, 1.305], [2.81, 3.96, 5.693], [6.45, 3.389, 4.887], [10.625, 10.499, 10.6], [9.698, 8.591, 1.746], [0.856, 6.107, 5.861], [4.778, 1.711, 3.094], [6.443, 2.261, 9.572], [7.162, 7.379, 4.821], [8.845, 3.769, 8.563], [10.995, 8.612, 6.761], [3.812, 8.645, 1.657], [0.166, 5.966, 2.958], [1.172, 1.743, 4.342], [3.23, 10.421, 4.252], [2.592, 10.047, 10.18], [7.767, 10.642, 9.992], [4.939, 5.796, 5.731]], "Y": [[6.758, 10.847, 5.843], [9.306, 2.29, 5.215], [3.362, 2.46, 11.007], [3.036, 4.689, 2.66], [10.255, 3.23, 1.504]]}}, "run_times": ["melt and quench on the learned potential PET-MAD-S 1.6 (with VASP's single points, to correct its pressure), 6 runs (97 to 100 atoms): 5,513 to 13,666 s each on 4 vCPUs (AMD EPYC).", "r²SCAN+rVV10 relaxation in VASP, 6 runs (97 to 100 atoms): 513 to 1,332 s each on 16 vCPUs (AMD EPYC, Intel Xeon).", "r²SCAN response to a field in VASP, 4 runs (97 to 100 atoms): 961 to 1,974 s each on 16 vCPUs (AMD EPYC, Intel Xeon).", "r²SCAN+rVV10 force constants in VASP, 4 runs (97 to 100 atoms): 909 to 1,380 s each on 16 vCPUs (AMD EPYC, Intel Xeon).", "r²SCAN+rVV10 elastic constants in VASP, 6 runs (97 to 100 atoms): 1,194 to 2,315 s each on 16 vCPUs (AMD EPYC, Intel Xeon).", "HSE06 levels in VASP, 4 runs (97 to 100 atoms): 211 to 485 s each on 16 vCPUs (AMD EPYC).", "r²SCAN optical spectrum in VASP, 4 runs (97 to 100 atoms): 515 to 748 s each on 16 vCPUs (AMD EPYC, Intel Xeon).", "r²SCAN response to a field in VASP (again, by damped steps, as the Born charges had missed their sum rule) (100 atoms): 3,288 s on 16 vCPUs (AMD EPYC)."]}